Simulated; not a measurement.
{"material": "amorphous Al₈₆Zr₁₄ oxide", "family": "amorphous high-κ oxides", "design": {"base": "Al", "second": "Zr", "second_percent": 14, "third": null, "third_percent": 0, "fourth": null, "fourth_percent": 0, "nitrogen": 0}, "nominal_atomic_percent": {"Al": 33.46, "O": 61.09, "Zr": 5.45}, "method": "The learned potential PET-MAD-S 1.6 cooled 6 melts of about 102 atoms (starting temperature 3000 to 3500 K) at 66 to 76 K/ps, with its pressure corrected to DFT's, to 45% of their starting temperature, and then to 300 K in a few ps. r²SCAN+rVV10 then relaxed each glass's atoms and volume at 0 K. Springs kept the hot anions from pairing. So fast a quench leaves more disorder than a real glass has, and the composition may really crystallise or unmix. VASP then calculated the cells in r²SCAN+rVV10 at one k-point, without spin. A cell counts as relaxed if no force is over 0.15 eV/Å. A learned potential proposes how the ions follow a strain or a field, and directions in which it slides are pinned. That can leave one cell's modulus a fifth too high. The moduli are Voigt's averages, an upper bound. Neighbours are counted within 1.32 times the cation's usual distance to its three nearest anions, and their means are over the cations. The mean bond length averages each kind of bond's median. The formation energy is from the elements' crystals and molecules, whose runs had their own cutoff and k-meshes, with no correction. The electrons' responses are plain r²SCAN's. The spectrum is of independent electrons on a finer mesh, with the empty bands raised by HSE06's shift. Tauc's line is fitted where α is 30,000 to 200,000 per cm, and no gap is given where it ends well below the cells' lowest transitions. The index is at 633 nm, from ε∞ in a finite field, with that spectrum's dispersion.", "check_against_measurements": {"summary": "Against measurements on dense films and bulk glasses of oxides and oxynitrides, this method's mean error, and its root-mean-square error in a change, were: density 1% low and 5% (45 cases); Young's modulus 18% low and 21% (29 cases); index 1% high and 3% (34 cases); dielectric constant κ 3% low and 37% (76 cases); Tauc gap 13% low and 23% (31 cases, and 1 with no value). Over amorphous materials of all sorts, they were 1% high and 2% for 50 bond lengths, and 1% high and 13% for 53 coordination numbers. No formation energy or thermal conductivity was compared.", "properties": {"density": {"bar": "met", "least_change_taken_as_resolved": "12%"}, "Young's modulus": {"bar": "missed, with an error in a change of 21% (23% among films), against a bar of 11% and 64% for predicting no change", "least_change_taken_as_resolved": "26%"}, "refractive index": {"bar": "missed, with an error in a change of 4.1% among films, against a bar of 3.5% and 19% for predicting no change", "least_change_taken_as_resolved": "7%"}, "dielectric constant κ": {"bar": "missed, with an error in a change of 37% (45% among films), against a bar of 15% and 90% for predicting no change", "least_change_taken_as_resolved": "57%"}, "Tauc gap": {"bar": "missed, with an error in a change of 23%, against a bar of 9% and 39% for predicting no change", "least_change_taken_as_resolved": "26%"}, "mean bond length": {"bar": "missed, with an error in a change of 2.7% among films, against a bar of 2% and 22% for predicting no change", "least_change_taken_as_resolved": "4%"}, "mean coordination number": {"bar": "missed, with an error in a change of 13% (15% among films), against a bar of 10% and 69% for predicting no change", "least_change_taken_as_resolved": "17%"}}}, "density_g_per_cm3": {"mean": 3.647, "standard_error": 0.058, "cells": 6}, "youngs_modulus_gpa": {"mean": 156.427, "standard_error": 7.012, "cells": 6}, "refractive_index": {"mean": 1.785, "standard_error": 0.01, "cells": 4}, "static_dielectric_constant": {"mean": 11.184, "standard_error": 0.356, "cells": 4}, "tauc_gap_ev": {"mean": 5.555, "standard_error": 0.044, "cells": 4}, "mean_coordination": {"mean": 4.937, "standard_error": 0.057, "cells": 6}, "mean_bond_length_angstrom": {"mean": 1.875, "standard_error": 0.004, "cells": 6}, "formation_energy_ev_per_atom": {"mean": -3.298, "standard_error": 0.002, "cells": 6}, "reuss_lower_bound_on_youngs_modulus_gpa": 134.094, "neighbours": {"Al": {"O": {"number": 4.672, "median_distance_angstrom": 1.812}}, "O": {"Al": {"number": 2.562, "median_distance_angstrom": 1.812}, "Zr": {"number": 0.583, "median_distance_angstrom": 2.147}}, "Zr": {"O": {"number": 6.576, "median_distance_angstrom": 2.147}}}, "spectrum": {"note": "Near and below the gap it includes the defect states that so fast a quench leaves.", "photon_energy_ev": [4.6, 5.1, 5.6, 6.1, 6.6, 7.1, 7.6, 8.1, 8.6], "epsilon_2": [0.0, 0.0, 0.009, 0.175, 0.52, 1.026, 1.501, 1.776, 2.067]}, "notes_on_the_results": {"remarks": ["HSE06's highest filled and lowest empty levels at Γ, which may be a defect's, lie 5.44, 5.75, 5.57, 5.43 eV apart in the cells. It puts the six levels on each side of the gap 1.22 eV further apart, on average, than r²SCAN does.", "Tauc's line is fitted to the cells' mean r²SCAN spectrum of independent electrons, raised by that much, where α is 30,000 to 200,000 cm⁻¹. α first reaches 10,000 cm⁻¹ at 5.90 eV and 100,000 cm⁻¹ at 6.75 eV.", "The cells' own indices are 1.772, 1.805, 1.801, 1.763, and those cells' mean density is 3.711 g/cm³."]}, "run_times": ["melt and quench on the learned potential PET-MAD-S 1.6 (with VASP's single points, to correct its pressure), 6 runs (100 to 103 atoms): 6,042 to 8,770 s each on 4 vCPUs (AMD EPYC).", "r²SCAN+rVV10 relaxation in VASP, 6 runs (100 to 103 atoms): 243 to 578 s each on 16 vCPUs (AMD EPYC).", "r²SCAN response to a field in VASP, 4 runs (100 to 103 atoms): 637 to 1,325 s each on 16 vCPUs (AMD EPYC, Intel Xeon).", "r²SCAN+rVV10 force constants in VASP, 4 runs (100 to 103 atoms): 499 to 830 s each on 16 vCPUs (AMD EPYC).", "r²SCAN+rVV10 elastic constants in VASP, 6 runs (100 to 103 atoms): 565 to 1,169 s each on 16 vCPUs (AMD EPYC).", "HSE06 levels in VASP, 4 runs (100 to 103 atoms): 94 to 162 s each on 16 vCPUs (AMD EPYC, Intel Xeon).", "r²SCAN optical spectrum in VASP, 4 runs (100 to 103 atoms): 427 to 541 s each on 16 vCPUs (AMD EPYC)."]}